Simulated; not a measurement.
{"series": "A free film of polar orthorhombic (Pca2₁) HfO2 with (111) faces, 2 layers of cations thick, at its crystal's own lattice, with 4 × (H2O taken up) on each face of the cell", "what_changes": "what cancels the polarisation's bound charge", "about": "These values are gathered from the members' own records, and the series may have further members that aren't given here. A pair of members is compared in the methods that have both. The methods disagree on it if two put it in opposite orders, each by more than any stated margin, and it's otherwise too close to tell if one is within that margin. Signs are counted likewise. A percentage is null where the mean size is within the margin. Agreement between methods doesn't show that they're right.", "quantities": [{"quantity": "the film's energy over the compound's usual crystal, against free H2O at 0 K, in meV per cation", "methods_and_checks": [{"for": ["nothing"], "about": "Single points, in VASP unless another code is named, on r²SCAN+rVV10 structures that the learned potential PET-MAD searched, at 0 K with static nuclei. One-shot HSE06 is HSE06's energy and levels on r²SCAN+rVV10's orbitals, without self-consistency. r²SCAN+rVV10's adsorption energies of water, with no vibrations, against 10 heats measured on oxides' powders: 39% off on average (our mark is 25%), and 10 are too large in size; the changes between them are 59% off (mark 50%), and 26 of 33 go the right way. This missed our marks. r²SCAN+rVV10's adsorption energies of water and ammonia, with no vibrations, against 6 from thermal desorption off single faces of TiO2 and MgO: 24% off on average (our mark is 25%), and 5 are too large in size; the changes between them are 40% off (mark 50%), and 6 of 6 go the right way. This met our marks. r²SCAN+rVV10's surface energies with water, against 7 measured on powders: 62% off on average (our mark is 25%), and 0 are too large in size; the changes between them are 92% off (mark 50%), and 13 of 17 go the right way. This missed our marks. A search with twice the effort, from another seed, found a lower form, by over 0.02 J/m², in 3 of 34 films with an ending or moved ions that keep their phase. The largest gain was 0.09 J/m², or 8% of their mean surface energy. The records give the forms so found, but a film with no such start may have missed as much."}, {"for": ["1 × (H⁺ taken off on the polarisation's positive face and H⁺ added on its negative one)"], "about": "Single points, in VASP unless another code is named, on r²SCAN+rVV10 structures that the learned potential PET-MAD searched, at 0 K with static nuclei. One-shot HSE06 is HSE06's energy and levels on r²SCAN+rVV10's orbitals, without self-consistency. It hasn't been checked against measurements. A search with twice the effort, from another seed, found a lower form, by over 0.02 J/m², in 3 of 34 films with an ending or moved ions that keep their phase. The largest gain was 0.09 J/m², or 8% of their mean surface energy. The records give the forms so found, but a film with no such start may have missed as much."}], "members": [{"member": "nothing", "note": "Its faces have over 11 μC/cm² of uncancelled charge. Its polar shift is only rough, and can be off by up to 40% of the crystal's. It's taken from its middle cations' bonded anions alone, as the film is too thin or too rearranged for their whole cages. Some of its molecules are on no cation, and its levels depend on how those are turned, so they aren't compared.", "r²SCAN+rVV10": -141.6, "r²SCAN": -149.3, "PBEsol": -194.2, "LDA": -433.9, "one-shot HSE06": -55.1, "HSE06": -60.2}, {"member": "1 × (H⁺ taken off on the polarisation's positive face and H⁺ added on its negative one)", "note": "The first empty level of the film lies so near the vacuum's that it may be a state of the vacuum. Its polar shift is only rough, and can be off by up to 40% of the crystal's. It's taken from its middle cations' bonded anions alone, as the film is too thin or too rearranged for their whole cages. Some of its molecules are on no cation, and its levels depend on how those are turned, so they aren't compared.", "r²SCAN+rVV10": -151.8, "r²SCAN": -155.8, "PBEsol": -214.8, "LDA": -456.4, "one-shot HSE06": -52.5, "HSE06": -57.0}], "agreement": {"margin": 3.0, "all methods": {"on_each_member's_sign": {"agree": 2, "disagree": 0}, "on_each_pair's_order": {"agree": 0, "disagree": 1}}, "r²SCAN against r²SCAN+rVV10": {"on_each_member's_sign": {"agree": 2, "disagree": 0}, "on_each_pair's_order": {"agree": 1, "disagree": 0}, "mean_difference": -5.85, "mean_absolute_difference_as_percent_of_the_mean_size": 4.0, "mean_absolute_difference_in_changes_between_members_as_percent_of_their_mean_size": 36.3}, "PBEsol against r²SCAN+rVV10": {"on_each_member's_sign": {"agree": 2, "disagree": 0}, "on_each_pair's_order": {"agree": 1, "disagree": 0}, "mean_difference": -57.8, "mean_absolute_difference_as_percent_of_the_mean_size": 39.4, "mean_absolute_difference_in_changes_between_members_as_percent_of_their_mean_size": 102.0}, "LDA against r²SCAN+rVV10": {"on_each_member's_sign": {"agree": 2, "disagree": 0}, "on_each_pair's_order": {"agree": 1, "disagree": 0}, "mean_difference": -298.0, "mean_absolute_difference_as_percent_of_the_mean_size": 203.4, "mean_absolute_difference_in_changes_between_members_as_percent_of_their_mean_size": 120.6}, "one-shot HSE06 against r²SCAN+rVV10": {"on_each_member's_sign": {"agree": 2, "disagree": 0}, "on_each_pair's_order": {"agree": 0, "disagree": 0, "too_close_to_tell": 1}, "mean_difference": 92.9, "mean_absolute_difference_as_percent_of_the_mean_size": 63.3, "mean_absolute_difference_in_changes_between_members_as_percent_of_their_mean_size": 125.5}, "HSE06 against r²SCAN+rVV10": {"on_each_member's_sign": {"agree": 2, "disagree": 0}, "on_each_pair's_order": {"agree": 0, "disagree": 1}, "mean_difference": 88.1, "mean_absolute_difference_as_percent_of_the_mean_size": 60.1, "mean_absolute_difference_in_changes_between_members_as_percent_of_their_mean_size": 131.4}}}, {"quantity": "the polar shift in the film's middle, as a percentage of the crystal's", "methods_and_checks": ["Single points, in VASP unless another code is named, on r²SCAN+rVV10 structures that the learned potential PET-MAD searched, at 0 K with static nuclei. One-shot HSE06 is HSE06's energy and levels on r²SCAN+rVV10's orbitals, without self-consistency. It hasn't been checked against measurements. A search with twice the effort, from another seed, found a lower form, by over 0.02 J/m², in 3 of 34 films with an ending or moved ions that keep their phase. The largest gain was 0.09 J/m², or 8% of their mean surface energy. The records give the forms so found, but a film with no such start may have missed as much. With hydrogen on the faces, the levels depend on which of several nearly tied arrangements is lowest. In 33 of our first 94 watered films with several forms, those within 0.1 eV of each other differed by over 0.5 eV in the vacuum's step, and by up to 1.9 eV, or 30% of an ionisation energy."], "members": [{"member": "nothing", "note": "Its faces have over 11 μC/cm² of uncancelled charge. Its polar shift is only rough, and can be off by up to 40% of the crystal's. It's taken from its middle cations' bonded anions alone, as the film is too thin or too rearranged for their whole cages. Some of its molecules are on no cation, and its levels depend on how those are turned, so they aren't compared."}, {"member": "1 × (H⁺ taken off on the polarisation's positive face and H⁺ added on its negative one)", "note": "The first empty level of the film lies so near the vacuum's that it may be a state of the vacuum. Its polar shift is only rough, and can be off by up to 40% of the crystal's. It's taken from its middle cations' bonded anions alone, as the film is too thin or too rearranged for their whole cages. Some of its molecules are on no cation, and its levels depend on how those are turned, so they aren't compared."}]}]}